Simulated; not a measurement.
{"formula": "Be2PN3", "space_group": "Cmc2_1", "property": "point defect", "of": {"defect": "S on N's site", "site": ["N", "8b", 0.16, 0.1733, 0.3794]}, "method": {"name": "HSE06 supercell at one k-point, with the atoms held where r²SCAN left them after a search in PBEsol, and corrected for its size", "program": "VASP 6.6.1, with our DFT code for the band gap and the permittivities, and pydefect 0.10.1 for the correction"}, "notes": ["Only the nearest neighbours are listed, so longer bonds may be left out.", "The remaining notes are on the crystal's structure and ground state.", "The gap in r²SCAN is typically 20 to 30% too narrow, by our tests."], "caution": "Some of these results are doubtful; see the notes after them.", "values": {"host_band_gap_eV": 6.33, "stable_charges": [1, -1, -3], "further_charges_may_be_stable": true, "transition_levels": [{"charges": "+1/-1", "above_valence_band_eV": 5.03, "below_conduction_band_eV": 1.3}, {"charges": "-1/-3", "above_valence_band_eV": 5.68, "below_conduction_band_eV": 0.64}]}, "structure": {"cell": {"a": 8.428, "b": 4.873, "c": 4.564}, "sites": [["Be", "8b", 0.1714, 0.1613, 0], ["P", "4a", 0, 0.3236, 0.484], ["N", "4a", 0, 0.3509, 0.8554], ["N", "8b", 0.16, 0.1733, 0.3794]], "relaxed_in": "r²SCAN", "starting_structure": "a calculated one, made by putting other elements into a structure from the Materials Project or the Crystallography Open Database and relaxing it with the learned potential PET-OMat"}, "ground_state": {"method": "r²SCAN", "program": "our DFT code", "energy_above_hull_meV_per_atom": 0, "magnetic_order": "none"}, "notes_on_the_results": {"notes": ["Charges from +1 to −3 were calculated, in a supercell of 96 atoms whose images lie 9.7 Å apart. There, at one mean-value k-point, away from Γ, VASP relaxed 20 defect structures with PBEsol, and then, with r²SCAN, the best at each charge that the defect held. A relaxation stops, often at its first step in the second functional, once it is predicted to gain under 4 meV more in the first or 8 meV in the second, and that gain is counted. One that runs out of steps may have up to 50 meV left. The size correction (after Kumagai and Oba) uses a static permittivity of 8.3 to 9.4 by axis. Of two sites it is on the one that is lowest at a charge of +1, by 0.78 eV in PBEsol. Its other charges were started only there, and on another site its levels may differ.", "VASP then ran HSE06 on five of the defect's structures and on the perfect cell, with the atoms held. Those are the states that were stable in r²SCAN or might become so, and the hybrid hasn't tested any other charge. The valence-band top is the perfect cell's highest level, moved by r²SCAN's step from its k-point to the true top, and the gap of 6.3 eV is HSE06's by our DFT code.", "As the Fermi level rises through the gap, the defect's charge goes from +1 to −1, then −3. (+1/−1) lies 5.03 eV above the valence-band top and 1.30 eV below the conduction-band bottom. It takes more than one electron at once, but there the charge 0 lies 0.06 eV higher, so near that a negative U isn't shown. (−1/−3) lies 5.68 eV above the valence-band top and 0.64 eV below the conduction-band bottom. It takes more than one electron at once (negative U), and there the charge −2 lies 0.24 eV higher.", "Counting from the valence-band top, the study from r²SCAN's energies, in the same gap, has (+1/0) at 5.08 eV; (0/−1) at 5.14 eV; (−1/−3) at 5.86 eV.", "At a charge of +1, it has 3 Be at 1.98 to 2.03 Å and 1 P at 1.98 Å, where N had 1 P at 1.61 Å and 3 Be at 1.73 Å. At a charge of −1, it has 3 Be at 1.96 Å and 1 P at 2.28 Å, where N had 1 P at 1.61 Å and 3 Be at 1.73 Å, and one P atom has moved 0.7 Å away from the defect's site. At a charge of −3, it has 3 Be at 1.98 to 2.02 Å and 1 P at 2.05 Å, where N had 1 P at 1.61 Å and 3 Be at 1.73 Å, and 2 N atoms have moved 0.8 to 0.9 Å off their sites.", "HSE06 often makes so wide a gap too narrow, by a few tenths of an eV or, in the widest, by over 2 eV, so levels may lie further from one edge or both than is given, and one just inside the true gap may be missed."], "on_the_method": {"known_error": "Twenty donors' levels were 0.13 eV from measured ones on average, but the eight deeper than 0.1 eV were 0.3 off and the worst 1.2."}}, "run_times": {"this_property": ["Our DFT code, r²SCAN single point (12 atoms, 90 k-points): 3 s on 4 vCPUs (AMD EPYC 9R45).", "Our DFT code, HSE06 single point with band energies (12 atoms, 64 k-points, bands at 4 k-points): 15 s on 16 vCPUs (AMD EPYC).", "Our DFT code, r²SCAN single point with band energies (12 atoms, 216 k-points, bands at 4 k-points): 4 s on 4 vCPUs (AMD EPYC 9R45).", "Our DFT code, r²SCAN DFPT Γ-point phonons, permittivity and Born charges with their ground state (12 atoms, 90 k-points, further k-points of its own for the field's response): 14 s on 16 vCPUs (AMD EPYC).", "pydefect, finite-size charge corrections, 25 runs: 2 to 3 s each on 4 vCPUs, summing to 53 s.", "Its runs, timed or not, include those on the perfect crystal, and the semilocal search for the defect's structures."]}}